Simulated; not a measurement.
{"formula": "MnGa2Se4", "space_group": "I-4", "property": "lattice thermal conductivity", "of": {"temperature_K": 300}, "method": {"name": "the phonons' Boltzmann equation with three-phonon, four-phonon and isotope scattering but none by spins, and wave-like tunnelling between branches, on forces from r²SCAN", "program": "The DFT code, phono3py 4.13 and FourPhonon 1.3, with our own scripts for the force constants", "known_error": "In our test of r²SCAN near 300 K on 44 crystals that are bonded in three dimensions, it lay typically 13% above single crystals' measured values and 50% above polycrystals', and one in ten was off by a factor of 2. None of those was a metal or a magnet, or held hydrogen."}, "notes": ["The conductivity is a mean over directions, for the perfect lattice as it is at 0 K, whether or not that survives to this temperature.", "The force constants were fitted to the forces in 100 randomly displaced supercells, with Born charges found by perturbation theory with PBEsol+U, on the crystal as relaxed in that, with a U of 3.9 eV on Mn.", "The strongest bonds set the cubic forces' share, which says little of a loosely held atom.", "The carriers' medians are weighted by the heat that each mode carries, and that of the free path needn't be the product of the other two. These medians follow whichever modes still carry the heat, so more scattering can raise them.", "Branches are counted from the lowest at each wavevector.", "The phonons' mesh has 1,694 wavevectors, and a listed mode's share of the heat is that of all its equivalent wavevectors together. The modes nearest Γ also stand for the longer waves that the mesh misses, so their shares, and those of the lowest frequencies, depend on the mesh.", "Tunnelling between branches is in the conductivity, and is left out of the shares of the heat and of the medians.", "The grains' walls are taken to scatter every phonon. The values by axis within one grain have the bulk crystal's tunnelling.", "An element's sites are numbered in the order in which the structure lists them.", "The heat capacity and the diffusivity too are the vibrations' alone.", "Wavevectors q are in the reciprocal axes of the conventional cell.", "The remaining notes are on the crystal's structure and ground state.", "r²SCAN can choose the wrong magnetic order, or give one to a crystal that really has none."], "caution": "The crystal's structure or ground state is in some doubt; see the notes after the results.", "structure": {"cell": {"a": 5.699, "c": 10.851}, "sites": [["Mn", "2a", 0, 0, 0], ["Ga", "2b", 0, 0, 0.5], ["Ga", "2c", 0, 0.5, 0.25], ["Se", "8g", 0.2345, 0.2468, 0.6335]], "relaxed_in": "r²SCAN", "starting_structure": "a measured one from the Crystallography Open Database"}, "values": {"conductivity_W_per_m_K": 6.5, "conductivity_by_axis_W_per_m_K": {"a": 5.7, "b": 5.7, "c": 8.0}, "isotopically_pure_conductivity_W_per_m_K": 6.6, "conductivity_in_100_nm_grains_W_per_m_K": 3.4, "conductivity_by_axis_within_one_100_nm_grain_W_per_m_K": {"a": 2.9, "b": 2.9, "c": 4.3}, "frequency_below_which_heat_is_carried_in_100_nm_grains_cm-1": {"50%": 46, "90%": 90}, "percent_of_heat_by_the_lowest_three_branches_in_100_nm_grains": 78, "lattice_thermal_diffusivity_mm2_per_s": 4.2, "isochoric_heat_capacity_MJ_per_m3_K": 1.55, "heat_carriers": {"median_free_path_nm": 89, "median_speed_km_per_s": 2.0, "median_lifetime_ps": 40, "percent_of_heat_capacity_that_carries_half_the_heat": 1.2}, "frequency_below_which_heat_is_carried_cm-1": {"50%": 37, "90%": 74}, "percent_of_heat_by_frequency_cm-1": {"0 to 20": 22, "20 to 30": 16, "30 to 40": 19, "40 to 50": 16, "50 to 60": 11, "60 to 70": 5, "70 to 80": 3, "80 to 90": 3, "90 to 100": 2, "over 100": 3}, "percent_of_heat_by_branch": {"1": 35, "2": 29, "3": 24, "4": 2, "5": 2, "6": 2, "7 to 21": 6}, "modes_that_carry_the_most_heat": [{"branch": 3, "at": "q = (1/11, 0, 0)", "equivalent_wavevectors": 4, "frequency_cm-1": 18, "speed_km_per_s": 3.3, "lifetime_ps": 160, "percent_of_heat": 3.0}, {"branch": 3, "at": "q = (1/11, 0, 1/7)", "equivalent_wavevectors": 8, "frequency_cm-1": 27, "speed_km_per_s": 3.8, "lifetime_ps": 69, "percent_of_heat": 2.7}, {"branch": 1, "at": "q = (1/11, 0, 0)", "equivalent_wavevectors": 4, "frequency_cm-1": 11, "speed_km_per_s": 2.2, "lifetime_ps": 300, "percent_of_heat": 2.6}, {"branch": 1, "at": "q = (1/11, 0, 1/7)", "equivalent_wavevectors": 8, "frequency_cm-1": 11, "speed_km_per_s": 1.7, "lifetime_ps": 300, "percent_of_heat": 2.4}, {"branch": 2, "at": "q = (1/11, 0, 0)", "equivalent_wavevectors": 4, "frequency_cm-1": 13, "speed_km_per_s": 2.4, "lifetime_ps": 210, "percent_of_heat": 2.1}, {"branch": 2, "at": "q = (1/11, 0, 1/7)", "equivalent_wavevectors": 8, "frequency_cm-1": 17, "speed_km_per_s": 2.5, "lifetime_ps": 120, "percent_of_heat": 2.0}, {"branch": 3, "at": "q = (0, 0, 1/7)", "equivalent_wavevectors": 2, "frequency_cm-1": 15, "speed_km_per_s": 3.5, "lifetime_ps": 230, "percent_of_heat": 1.9}, {"branch": 1, "at": "q = (1/11, 1/11, 1/7)", "equivalent_wavevectors": 8, "frequency_cm-1": 16, "speed_km_per_s": 2.0, "lifetime_ps": 160, "percent_of_heat": 1.6}], "heat_capacity_weighted_anharmonic_linewidth_percent_of_frequency": 0.85, "cubic_forces_at_classical_thermal_displacements_percent_of_harmonic": 18, "four_phonon_percent_of_heat_carrying_phonons_scattering": 8, "tunnelling_percent_of_conductivity": 1}, "ground_state": {"method": "r²SCAN", "program": "dft", "energy_above_hull_meV_per_atom": 0, "magnetic_order": "antiferromagnetic"}, "notes_on_the_results": {"notes": ["The forces are those of the antiferromagnetic state that was calculated, at 0 K. Its spins then have less symmetry than the crystal, so the fit averages the force constants over their domains, and misses the harmonic forces by 0.9%. Heat that the spins carry is left out, and so is their scattering of phonons. That scattering would lower the lattice's part, above all where the spins are disordered. In our test at 300 K, MnF₂, MnO and MnTe, and NiO and Fe₂O₃ with a U, came out at 0.7 to 1.4 times their measured conductivities, but Cr₂O₃ at 3.4 times.", "The conductivity would be 10% higher without four-phonon scattering, and 1% lower in the relaxation-time approximation.", "Our own correction for the longest sound waves, which phono3py's mesh samples poorly, gives 10% of the conductivity.", "By the fitted force constants, the lowest optical mode at Γ is 76 cm⁻¹, moving the atoms mostly perpendicular to c, with 69% of its kinetic energy on Se, 19% on Mn and 12% on Ga; and the lowest mode of the waves that double the cell, at q = (1/2, 0, 1/2), is 43 cm⁻¹, with 58% of its kinetic energy on Se, 31% on Ga (17% on Ga2 and 13% on Ga1) and 12% on Mn.", "A separate calculation of its harmonic spectrum, by frozen waves, found no imaginary mode at its own wavevectors.", "The remaining notes are on the crystal's structure and ground state.", "Without a U, the gap in r²SCAN of a compound with moments on an open d shell can be several times too narrow."]}, "run_times": {"this_property": ["Drawing of randomly displaced supercells: 2 s on 4 vCPUs (AMD EPYC).", "r²SCAN single point, 104 runs (spin-polarised): from 20 s (42 atoms, 6 k-points) to 2.0 min (70 atoms, 12 k-points) on 16 vCPUs (AMD EPYC), summing to 85 min.", "PBEsol+U single point (14 atoms, 32 k-points, spin-polarised): 38 s on 4 vCPUs (AMD EPYC).", "PBEsol+U single point (14 atoms, 126 k-points, spin-polarised): 30 s on 16 vCPUs (AMD EPYC).", "PBEsol+U relaxation (14 atoms, 32 k-points, spin-polarised, 6 steps): 22 s on 16 vCPUs (AMD EPYC).", "PBEsol+U single point with band energies, 2 runs (14 atoms, 126 k-points, spin-polarised): 39 s (bands at 30 k-points) and 50 s (bands at 115 k-points) on 16 vCPUs (AMD EPYC).", "PBEsol+U DFPT permittivity and Born charges with their ground state (14 atoms, 60 k-points, 480-point k-mesh for the field's response in a reduced basis, spin-polarised): 12 min on 32 vCPUs (Intel Xeon).", "phono3py and FourPhonon, phonon Boltzmann transport with three-phonon scattering and randomly sampled four-phonon processes, after a fit of force constants to given forces (7 atoms, 1,694 three-phonon q-points): 5.8 min on 16 vCPUs (Intel Xeon).", "Together these used 31 vCPU-hours."]}}